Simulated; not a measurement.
{"formula": "Fe4Co3Ir", "space_group": "P4/mmm", "property": "relaxed structure and formation energy", "method": {"name": "r²SCAN", "program": "dft", "known_error": "On magnetic metals in our tests, it missed measured formation enthalpies by 0.08 eV per atom and volumes by 2% on average. Its competing phases and elements may have used any of our builds. Put on one zero, their energies agreed within 0.13 meV per atom in nine of ten, but about one magnetic run in fifty ended in another state."}, "notes": ["A learned potential took the relaxation's first steps, and DFT finished it. No distortion of lower symmetry was looked for, except any that an order of spins or orbitals brings, so the crystal may be unstable against one.", "The values with spin–orbit coupling rest on a further run, with no atom moved and the spins started along c. All the others leave it out.", "The hull is built from a list of measured and predicted phases of these elements, in the same method. Most of those were relaxed by a learned potential and then loosely by DFT, which in a few left the potential's cell as it was.", "In our tests the cohesive energies of 22 transition metals missed by 0.4 eV per atom on average, and a compound carries its elements' errors in proportion.", "The states at the Fermi level are averaged over about 0.1 eV.", "A label such as Co1 counts that element's sites, in the structure's order.", "The formation energy is relative to ferromagnetic bcc Fe, ferromagnetic fcc Co (lower in r²SCAN than its usual form) and fcc Ir.", "Our list of phases has no other structure of this formula, so none was compared.", "r²SCAN puts the magnetic metals Cr, Fe and Co too low in energy beside many of their compounds, so one that has been made can seem unstable, most of all where that element is among its competing phases. In our tests, the formation energies of CoSb, Co₂P, Zr₂Co, HfCo₂, FeGe, FeSi and Cr₃Si lay about 0.1 to 0.2 eV per atom above measured ones, but those of Pt's alloys with Cr or Fe (CrPt₃, FePt, FePt₃ and Fe₃Pt) lay about as far below.", "The magnetic orders were compared without spin–orbit coupling, which is strong on Ir, and can change which is lowest.", "r²SCAN can give a metal moments that are too large, or that the real one lacks, and can choose the wrong order."], "structure": {"cell": {"a": 4.079, "c": 5.796}, "sites": [["Fe", "4i", 0, 0.5, 0.2407], ["Co", "1a", 0, 0, 0], ["Co", "1b", 0, 0, 0.5], ["Co", "1c", 0.5, 0.5, 0], ["Ir", "1d", 0.5, 0.5, 0.5]], "relaxed_in": "r²SCAN", "before_relaxation": {"source": "a calculated one from the Alexandria database", "space_group": "P4/mmm", "cell": {"a": 4.091, "c": 5.81}, "sites": [["Fe", "4i", 0, 0.5, 0.2395], ["Co", "1a", 0, 0, 0], ["Co", "1b", 0, 0, 0.5], ["Co", "1c", 0.5, 0.5, 0], ["Ir", "1d", 0.5, 0.5, 0.5]]}}, "values": {"formation_energy_eV_per_atom": -0.202, "energy_above_hull_meV_per_atom": 13, "cohesive_energy_eV_per_atom": 5.2, "band_gap_eV": 0.0, "states_at_fermi_level_per_eV_per_atom": 0.49, "unenhanced_sommerfeld_coefficient_mJ_per_K2_per_mol_of_atoms": 1.16, "density_g_per_cm3": 10.2, "volume_Å3_per_atom": 12.06, "magnetic_order": "ferromagnetic", "kind_of_order_is_decided_in_this_method": true, "net_moment_μB_per_formula_unit": 18.87, "formation_energy_with_spin_orbit_eV_per_atom": -0.2, "band_gap_with_spin_orbit_eV": 0.0, "states_at_fermi_level_with_spin_orbit_per_eV_per_atom": 0.44, "dimensions_of_bonding": 3, "is_polar": false, "nearest_neighbours_Å": {"Fe–Co": 2.47, "Fe–Ir": 2.53}, "neighbours": {"Fe": "6 Co (4 at 2.47 and 2 at 2.53 Å), 2 Ir at 2.53 Å and 5 Fe (1 at 2.79 and 4 at 2.88 Å)", "Co1": "8 Fe at 2.47 Å and 6 Co (4 at 2.88 and 2 at 2.90 Å)", "Co2": "8 Fe at 2.53 Å, 4 Ir at 2.88 Å and 2 Co at 2.90 Å", "Co3": "8 Fe at 2.47 Å, 4 Co at 2.88 Å and 2 Ir at 2.90 Å", "Ir": "8 Fe at 2.53 Å and 6 Co (4 at 2.88 and 2 at 2.90 Å)"}, "lowest_mixture_of_other_formulas": [{"formula": "FeCo", "space_group": "Pm-3m", "share_of_atoms": 0.75, "formation_energy_eV_per_atom": -0.219, "structure_is_from": "the Materials Project"}, {"formula": "FeIr", "space_group": "Pm-3m", "share_of_atoms": 0.25, "formation_energy_eV_per_atom": -0.2, "structure_is_by_analogy": true}], "energy_above_that_mixture_meV_per_atom": 13}, "run_times": {"relaxation_and_ground_state": ["The learned potential PET-OMat, first guess at the structure, which DFT may not use (8 atoms): 8 s on 4 vCPUs (AMD EPYC).", "r²SCAN single point, 16 runs (8 atoms): from 8 s (96 k-points, spin-polarised) to 29 s (864 k-points, spin-polarised) on 4 vCPUs (AMD EPYC), summing to 5.1 min.", "r²SCAN single point, 7 runs (spin-polarised): from 11 s (16 atoms, 250 k-points, light settings) to 33 s (16 atoms, 245 k-points, light settings) on 16 vCPUs (AMD EPYC), summing to 2.2 min.", "r²SCAN relaxation, 4 runs (8 atoms, 392 k-points, spin-polarised): from 9 s (2 steps) to 19 s (11 steps) on 16 vCPUs (AMD EPYC), summing to 47 s.", "r²SCAN single point with band energies (8 atoms, 864 k-points, bands at 205 k-points, spin-polarised): 13 s on 16 vCPUs (AMD EPYC).", "r²SCAN single point with density of states (8 atoms, 245 k-points, 1,960-point k-mesh for the density of states, spin-polarised): 8 s on 16 vCPUs (AMD EPYC).", "r²SCAN+SOC single point with density of states (8 atoms, 245 k-points, 1,960-point k-mesh for the density of states): 27 s on 16 vCPUs (AMD EPYC).", "Together these used 82 vCPU-minutes."]}}